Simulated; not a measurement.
{"formula": "Sm2Sn2O7", "space_group": "Fd-3m", "property": "phonon spectrum", "method": {"name": "harmonic phonons by finite displacements in r²SCAN", "program": "Our DFT code for the forces and phonopy 4.13 for the interpolation, with our own scripts for the force constants and sums", "known_error": "In our tests of r²SCAN on insulators without moments, the highest optical frequency at Γ, without any longitudinal shift, was typically 1.3% from the measured one (91 crystals) and the entropy at 298 K 1.2% (62), with nine in ten within about 6 and 4%, but one soft polar mode was 30% too low."}, "notes": ["The force constants are from frozen waves at 3 distinct wavevectors, on a superlattice that is at least 14 Å across.", "The LO–TO splitting is from Born charges and ε∞ found by perturbation theory in our DFT code with r²SCAN.", "The sums over the modes are given whether or not the crystal survives to each temperature, and leave out anharmonicity and thermal expansion.", "The sums also lack the part of the 4f electrons that are held in the core.", "An instability between the calculated wavevectors could be missed, as could a weak one to a uniform strain.", "The Debye temperature is that of a Debye spectrum with the same mean frequency, and can lie far from the usual one, which rests on the sound waves.", "The dispersion's lines are in the reciprocal axes of the conventional cell, and run from Γ up to the wave that doubles the primitive cell. A point with * is interpolated, which is least sure for the lowest branches, and can make a real mode imaginary. At ζ = 0 the longitudinal modes have their shift for that direction.", "Our tests of these vibrations against measurement had no crystal with a partly filled 4f shell in the core.", "The values leave out spin–orbit coupling.", "The remaining notes are on the crystal's structure and ground state.", "Sm is calculated as trivalent, with its 4f electrons held in the core, so their moment and levels are left out. Its PAW file is pslibrary's, regenerated with an added f projector that was set by agreement with VASP.", "Sm's empty 4f level may really lie below the conduction band, and narrow the gap.", "The gap in r²SCAN is usually too narrow, unless a real 4f level lies inside it.", "The ground state's values with spin–orbit coupling are our DFT code's without it, plus the changes that VASP finds in r²SCAN, since our DFT code can't add it with our PAW files that hold 4f electrons in the core."], "values": {"has_imaginary_modes": false, "highest_frequency_cm-1": 743, "optical_frequencies_at_gamma_cm-1": [64, 64, 64, 100, 100, 105, 105, 105, 139, 139, 139, 161, 161, 161, 183, 183, 207, 207, 207, 249, 249, 249, 250, 274, 293, 293, 293, 310, 310, 310, 311, 311, 311, 349, 349, 354, 354, 354, 399, 399, 417, 417, 417, 419, 419, 419, 457, 492, 535, 535, 535, 543, 543, 543, 603, 603, 603, 682, 682, 682, 725, 725, 725], "frequencies_at_zone_boundary_cm-1": {"L": [65, 70, 70, 79, 79, 102, 102, 115, 115, 131, 134, 134, 151, 160, 166, 166, 179, 179, 182, 189, 206, 206, 208, 208, 229, 252, 257, 285, 288, 288, 290, 310, 310, 322, 322, 323, 349, 349, 387, 387, 388, 388, 405, 405, 409, 420, 420, 424, 466, 468, 529, 534, 540, 543, 543, 558, 558, 606, 606, 655, 655, 662, 682, 732, 732, 739], "X": [72, 72, 85, 85, 92, 92, 106, 106, 131, 131, 136, 136, 166, 166, 167, 167, 179, 179, 182, 182, 195, 195, 210, 210, 234, 234, 257, 257, 278, 278, 308, 308, 315, 315, 334, 334, 357, 357, 376, 376, 379, 379, 393, 393, 422, 422, 431, 431, 466, 466, 535, 535, 537, 537, 544, 544, 591, 591, 622, 622, 668, 668, 703, 703, 742, 742]}, "dispersion_cm-1": {"(ζ, 0, 0)": {"ζ = 0": [0, 0, 0, 64, 64, 64, 100, 100, 105, 105, 114, 139, 139, 145, 161, 161, 161, 183, 183, 207, 207, 238, 249, 249, 249, 250, 274, 293, 293, 293, 310, 310, 310, 311, 311, 312, 349, 349, 354, 354, 399, 399, 416, 417, 417, 417, 419, 419, 457, 492, 501, 535, 535, 535, 543, 543, 543, 603, 603, 680, 682, 682, 682, 725, 725, 725], "ζ = 1/2*": [53, 53, 72, 72, 72, 94, 98, 112, 114, 114, 135, 136, 136, 156, 156, 159, 169, 182, 190, 196, 196, 230, 230, 235, 236, 259, 266, 266, 285, 290, 299, 299, 311, 311, 324, 324, 355, 355, 358, 374, 391, 392, 407, 407, 420, 420, 423, 423, 461, 474, 525, 534, 534, 542, 542, 547, 564, 597, 597, 666, 673, 673, 687, 718, 734, 734], "ζ = 1": [72, 72, 85, 85, 92, 92, 106, 106, 131, 131, 136, 136, 166, 166, 167, 167, 179, 179, 182, 182, 195, 195, 210, 210, 234, 234, 257, 257, 278, 278, 308, 308, 315, 315, 334, 334, 357, 357, 376, 376, 379, 379, 393, 393, 422, 422, 431, 431, 466, 466, 535, 535, 537, 537, 544, 544, 591, 591, 622, 622, 668, 668, 703, 703, 742, 742]}, "(ζ, ζ, 0)": {"ζ = 0": [0, 0, 0, 64, 64, 64, 100, 100, 105, 105, 114, 139, 139, 145, 161, 161, 161, 183, 183, 207, 207, 238, 249, 249, 249, 250, 274, 293, 293, 293, 310, 310, 310, 311, 311, 312, 349, 349, 354, 354, 399, 399, 416, 417, 417, 417, 419, 419, 457, 492, 501, 535, 535, 535, 543, 543, 543, 603, 603, 680, 682, 682, 682, 725, 725, 725], "ζ = 1/2*": [67, 69, 74, 76, 86, 95, 107, 116, 123, 125, 134, 136, 142, 154, 156, 170, 171, 182, 187, 196, 198, 204, 219, 224, 227, 249, 267, 269, 283, 289, 291, 301, 315, 318, 322, 328, 350, 359, 374, 385, 387, 388, 400, 407, 413, 420, 421, 427, 466, 470, 530, 536, 538, 540, 543, 555, 557, 610, 611, 634, 659, 676, 687, 725, 733, 741], "ζ = 1": [72, 72, 85, 85, 92, 92, 106, 106, 131, 131, 136, 136, 166, 166, 167, 167, 179, 179, 182, 182, 195, 195, 210, 210, 234, 234, 257, 257, 278, 278, 308, 308, 315, 315, 334, 334, 357, 357, 376, 376, 379, 379, 393, 393, 422, 422, 431, 431, 466, 466, 535, 535, 537, 537, 544, 544, 591, 591, 622, 622, 668, 668, 703, 703, 742, 742]}, "(ζ, ζ, ζ)": {"ζ = 0": [0, 0, 0, 64, 64, 64, 100, 100, 105, 105, 114, 139, 139, 145, 161, 161, 161, 183, 183, 207, 207, 238, 249, 249, 249, 250, 274, 293, 293, 293, 310, 310, 310, 311, 311, 312, 349, 349, 354, 354, 399, 399, 416, 417, 417, 417, 419, 419, 457, 492, 501, 535, 535, 535, 543, 543, 543, 603, 603, 680, 682, 682, 682, 725, 725, 725], "ζ = 1/4*": [46, 46, 64, 73, 73, 86, 101, 101, 110, 110, 134, 137, 137, 156, 156, 162, 162, 185, 185, 204, 204, 225, 234, 234, 242, 253, 263, 289, 289, 291, 294, 305, 305, 316, 316, 321, 348, 348, 375, 375, 393, 393, 411, 412, 412, 419, 419, 422, 461, 476, 519, 534, 542, 542, 542, 547, 547, 604, 604, 669, 669, 670, 682, 729, 729, 732], "ζ = 1/2": [65, 70, 70, 79, 79, 102, 102, 115, 115, 131, 134, 134, 151, 160, 166, 166, 179, 179, 182, 189, 206, 206, 208, 208, 229, 252, 257, 285, 288, 288, 290, 310, 310, 322, 322, 323, 349, 349, 387, 387, 388, 388, 405, 405, 409, 420, 420, 424, 466, 468, 529, 534, 540, 543, 543, 558, 558, 606, 606, 655, 655, 662, 682, 732, 732, 739]}}, "density_of_states": {"bin_width_cm-1": 40, "percent_of_modes": [0, 5, 8, 9, 9, 7, 5, 8, 6, 8, 8, 3, 0, 9, 2, 3, 4, 2, 4]}, "mean_frequency_cm-1": 339, "mean_frequency_by_element_cm-1": {"Sm": 129, "Sn": 219, "O": 434}, "debye_temperature_of_the_mean_frequency_K": 651, "widest_gap_cm-1": 26, "branch_groups": [{"branches": 36, "range_cm-1": [0, 334], "kinetic_energy_percent": {"O": 39, "Sm": 32, "Sn": 29}}, {"branches": 12, "range_cm-1": [347, 431], "kinetic_energy_percent": {"O": 89}}, {"branches": 2, "range_cm-1": [457, 492], "kinetic_energy_percent": {"O": 99}}, {"branches": 16, "range_cm-1": [501, 743], "kinetic_energy_percent": {"O": 96}}], "zero_point_energy_meV_per_atom": 63.1, "vibrational_free_energy_meV_per_atom": {"50 K": 63, "100 K": 61, "200 K": 51, "298 K": 34, "600 K": -56, "1000 K": -232}, "vibrational_entropy_J_per_K_mol_atoms": {"50 K": 1.4, "100 K": 5.3, "200 K": 13.6, "298 K": 20.6, "600 K": 35.8, "1000 K": 48.0}, "isochoric_heat_capacity_J_per_K_mol_atoms": {"50 K": 3.2, "100 K": 8.4, "200 K": 15.7, "298 K": 19.5, "600 K": 23.3, "1000 K": 24.3}, "isochoric_specific_heat_at_298_K_J_per_g_K": 0.33, "mean_on_site_force_constant_N_per_m": {"Sm": 195, "Sn": 432, "O": 203}, "rms_displacement_along_one_axis_at_298_K_Å": {"Sm": 0.072, "Sn": 0.052, "O": 0.074}, "rms_displacement_along_one_axis_at_0_K_Å": {"Sm": 0.033, "Sn": 0.029, "O": 0.054}}, "structure": {"origin_choice": 2, "cell": {"a": 10.526}, "sites": [["Sm", "16c", 0, 0, 0], ["Sn", "16d", 0.5, 0.5, 0.5], ["O", "8a", 0.125, 0.125, 0.125], ["O", "48f", 0.4154, 0.125, 0.125]], "relaxed_in": "r²SCAN", "starting_structure": "a calculated one from the Materials Project"}, "ground_state": {"method": "r²SCAN", "program": "our DFT code", "energy_above_hull_meV_per_atom": 0, "magnetic_order_without_4f_moments": "none"}, "notes_on_the_results": {"notes": ["The optical frequencies at Γ are without the shift of the longitudinal modes, which takes none above the highest.", "The zone's boundary is listed only where a wave doubles the cell. The softest mode there has 100% of its kinetic energy on Sm, and moves the atoms mostly across the wavevector. Sm moves furthest."]}, "run_times": {"this_property": ["Our DFT code, r²SCAN single point (22 atoms, 4×4×4 k-mesh): 13 s on 4 vCPUs (AMD EPYC).", "Our DFT code, r²SCAN single point, 19 runs: from 12 s (22 atoms, 4×4×4 k-mesh) to 37 s (44 atoms, 32 k-points) on 16 vCPUs (AMD EPYC), summing to 7.8 min.", "Our DFT code, r²SCAN DFPT permittivity and Born charges with their ground state (22 atoms, 3×3×3 k-mesh, 4×4×4 k-mesh for the field's response in a reduced basis): 1.9 min on 16 vCPUs (AMD EPYC).", "phonopy, phonon spectrum and thermal properties from given force constants (22 atoms): 4 s on 4 vCPUs (AMD EPYC).", "phonopy, phonon density of states from given force constants (22 atoms): 2 s on 4 vCPUs (AMD EPYC).", "phonopy, phonon dispersion from given force constants (22 atoms): 2 s on 4 vCPUs (AMD EPYC).", "Together these used 2.6 vCPU-hours."]}}